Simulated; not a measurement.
{"formula": "GaAl3N4", "space_group": "Pmn2_1", "property": "Seebeck coefficient against doping and temperature", "of": {"carriers": "electrons"}, "method": {"name": "Boltzmann equation at a constant relaxation time, on r²SCAN's bands with spin–orbit coupling", "program": "The DFT code and BoltzTraP2 26.3.1"}, "notes": ["BoltzTraP2 interpolated the bands from 147 k-points that symmetry leaves distinct, and misses further points near the edges by about 1 meV.", "Each mass is that of one parabolic band with as many electrons and the same conductivity or Seebeck coefficient.", "The values without an axis are for grains of all orientations side by side.", "While one sign of carrier conducts, the coefficient depends on how the relaxation time changes with energy, and not on its length. The second set of values has scattering in proportion to the density of states, which in doped crystals missed measurements by more, nearly always falling short, and sometimes had the wrong sign.", "The highest power factor is sought among the dopings of 10¹⁷ to 10²¹ per cm³ that give the coefficient the carriers' own sign, and leave the Fermi level within 0.5 eV of the gap.", "Doping only moves the Fermi level in the static crystal's bands, which is crude at 10²¹ per cm³. Phonon drag and polarons are left out, and whether the crystal can be so doped or so heated isn't calculated.", "The remaining notes are on the crystal's structure and ground state.", "The gap in r²SCAN is typically 20 to 30% too narrow, by our tests."], "caution": "Some of these results are doubtful; see the notes after them.", "structure": {"cell": {"a": 6.248, "b": 5.41, "c": 5.039}, "sites": [["Ga", "2a", 0, 0.1661, 0], ["Al", "2a", 0, 0.8314, 0.4996], ["Al", "4b", 0.2499, 0.3339, 0.4995], ["N", "2a", 0, 0.1651, 0.3899], ["N", "2a", 0, 0.8248, 0.876], ["N", "4b", 0.2444, 0.6631, 0.3758]], "relaxed_in": "r²SCAN", "starting_structure": "a calculated one from the Alexandria database"}, "values": {"net_doping_per_cm3": [1e+18, 1e+19, 1e+20, 1e+21], "seebeck_coefficient_microvolt_per_K": {"300 K": [-337, -155, -43, null], "600 K": [-427, -235, -82, null], "900 K": [-481, -286, -117, null]}, "seebeck_coefficient_with_scattering_by_density_of_states_microvolt_per_K": {"300 K": [-288, -116, -23, null], "600 K": [-377, -188, -49, null], "900 K": [-429, -236, -75, null]}, "seebeck_coefficient_by_axis_microvolt_per_K": {"a": {"300 K": [-337, -155, -43, null], "600 K": [-428, -236, -83, null], "900 K": [-482, -287, -118, null]}, "b": {"300 K": [-337, -155, -42, null], "600 K": [-427, -235, -82, null], "900 K": [-481, -286, -116, null]}, "c": {"300 K": [-337, -155, -43, null], "600 K": [-427, -235, -82, null], "900 K": [-481, -286, -117, null]}}, "conductivity_over_relaxation_time_1e18_per_ohm_m_s": {"300 K": [0.093, 0.92, 8.3, null], "600 K": [0.09, 0.89, 8.2, null], "900 K": [0.086, 0.85, 8.0, null]}, "conductivity_over_relaxation_time_by_axis_1e18_per_ohm_m_s": {"a": {"300 K": [0.094, 0.93, 8.5, null], "600 K": [0.091, 0.9, 8.3, null], "900 K": [0.088, 0.87, 8.1, null]}, "b": {"300 K": [0.089, 0.87, 7.9, null], "600 K": [0.085, 0.84, 7.7, null], "900 K": [0.082, 0.81, 7.5, null]}, "c": {"300 K": [0.096, 0.95, 8.6, null], "600 K": [0.093, 0.92, 8.4, null], "900 K": [0.089, 0.88, 8.2, null]}}, "fermi_level_above_the_conduction_band_bottom_eV": {"300 K": [-0.03, 0.04, 0.25, null], "600 K": [-0.13, 0.01, 0.24, null], "900 K": [-0.24, -0.05, 0.22, null]}, "conductivity_mass_in_electron_masses": {"300 K": [0.3, 0.31, 0.34, null], "600 K": [0.31, 0.32, 0.35, null], "900 K": [0.33, 0.33, 0.35, null]}, "seebeck_mass_in_electron_masses": {"300 K": [0.29, 0.3, 0.31, null], "600 K": [0.3, 0.3, 0.31, null], "900 K": [0.3, 0.3, 0.31, null]}, "highest_power_factor_over_relaxation_time_1e10_W_per_m_K2_s": {"300 K": 2.2, "600 K": 6.2, "900 K": 11}, "doping_at_that_power_factor_per_cm3": {"300 K": 1e+19, "600 K": 4e+19, "900 K": 7e+19}, "seebeck_coefficient_at_that_power_factor_microvolt_per_K": {"300 K": -129, "600 K": -134, "900 K": -136}, "gap_of_these_bands_eV": 4.18}, "ground_state": {"method": "r²SCAN", "program": "dft", "energy_above_hull_meV_per_atom": 2, "magnetic_order": "none"}, "notes_on_the_results": {"notes": ["The bands have a gap of 4.18 eV, against a gap of 4.18 eV without spin–orbit coupling.", "Within 0.3 eV of their bottom, the conduction bands have minima at Γ (one valley).", "A null Seebeck coefficient at one doping is where the Fermi level would lie over 0.5 eV beyond the gap, which wasn't calculated."], "on_the_method": {"known_error": "In our only tests with gaps over 1 eV in r²SCAN, on three oxides and TiCoSb, whose gaps reach 2.2 eV, it fell short of all 14 measured coefficients, typically by a third."}}, "run_times": {"this_property": ["r²SCAN+SOC single point with band energies, 3 runs (16 atoms, 54 k-points): from 15 s (bands at 40 k-points) to 22 s (bands at 77 k-points) on 16 vCPUs (AMD EPYC), summing to 57 s.", "BoltzTraP2, band interpolation and Boltzmann transport (16 atoms, 18 bands, 147 irreducible k-points): 10 s on 4 vCPUs (Intel Xeon).", "BoltzTraP2, band interpolation and search for valleys (16 atoms, 18 bands, 147 irreducible k-points): 5 s on 4 vCPUs (Intel Xeon).", "Together these used 16 vCPU-minutes."]}}